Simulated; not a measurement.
{"formula": "LaRh4In", "space_group": "F-43m", "property": "electric field gradients and quadrupole couplings", "method": {"name": "r²SCAN", "program": "dft", "known_error": "In our tests on 74 crystals, 83 quadrupole couplings of various elements lay typically 10% from the measured ones, and within 25% four times in five, though small ones can be far off."}, "notes": ["The gradients are for atoms at rest. Vzz is the tensor's principal value of largest size.", "Spin–orbit coupling is left out, which can move the gradients at and beside In. In our tests it moved some heavy elements' by next to nothing, and Bi's in Bi₂Se₃ by over half."], "caution": "Some of these results are doubtful; see the notes after them.", "structure": {"cell": {"a": 7.534}, "sites": [["La", "4a", 0, 0, 0], ["Rh", "16e", 0.6239, 0.6239, 0.6239], ["In", "4c", 0.25, 0.25, 0.25]], "relaxed_in": "r²SCAN", "starting_structure": "a calculated one from the Alexandria database"}, "values": {"sites": {"La": {"Vzz_1e21_V_per_m2": 0.0}, "Rh": {"Vzz_1e21_V_per_m2": -1.1, "asymmetry": 0.0, "Vzz_axis": "along ⟨111⟩"}, "In": {"Vzz_1e21_V_per_m2": 0.0}}}, "ground_state": {"method": "r²SCAN", "program": "dft", "energy_above_hull_meV_per_atom": 95, "magnetic_order": "none"}, "notes_on_the_results": {"notes": ["At Rh, a coarser mesh of k-points changes the gradient by 5%.", "Among the atoms of Rh, Vzz lies along 4 different directions.", "By Löwdin's projections, Rh's d orbitals hold 8.29 electrons, and dxy + dx²−y² − (dxz + dyz)/2 − dz² is +0.26, with z along the axis of Vzz. These counts move charge from anions to cations, so they compare only between sites with like neighbours, and to about 0.03 electron. A positive imbalance makes Vzz more positive, but uneven p orbitals, which aren't counted, often outweigh it."]}, "run_times": {"this_property": ["r²SCAN single point with electric field gradients, 2 runs (6 atoms): 14 s (12×12×12 k-mesh) and 16 s (16×16×16 k-mesh) on 4 vCPUs (AMD EPYC).", "r²SCAN single point (6 atoms, 1,024 k-points): 7 s on 4 vCPUs (AMD EPYC).", "Together these used 2.5 vCPU-minutes."]}}